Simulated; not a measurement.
{"formula": "CdSnAs2", "space_group": "I-42d", "property": "point defect", "of": {"defect": "O on As's site"}, "method": {"name": "HSE06 supercell at one k-point, with the atoms relaxed from where r²SCAN+rVV10 left them after a search in PBEsol, and corrected for its size, with r²SCAN+rVV10's changes of energy in a larger supercell of 96 atoms", "program": "VASP 6.6.1, with our DFT code for the band gap and the permittivities, and pydefect 0.10.1 for the correction", "known_error": "Twenty donors' levels were 0.13 eV from measured ones on average, but the eight deeper than 0.1 eV were 0.3 off and the worst 1.2; those tests had no larger supercell, no relaxation in the hybrid and no host whose gap r²SCAN closes."}, "notes": ["Charges from +1 to −1 were calculated, in a supercell of 48 atoms whose images lie 11.4 Å apart. There, at one mean-value k-point, away from Γ, VASP relaxed twelve defect structures with PBEsol, and then, with r²SCAN+rVV10, the best at each charge that the defect held. A relaxation stops, often at its first step in the second functional, once it is predicted to gain under 4 meV more in the first or 8 meV in the second, and that gain is counted. One that runs out of steps may have up to 50 meV left. The size correction (after Kumagai and Oba) uses a static permittivity of 15.5 to 17.0 by axis, from our DFT code's perturbation theory with r²SCAN. That functional gives this crystal next to no gap, so the permittivity is a rough one, from a coarse k-mesh that avoids the points of high symmetry.", "A shallow level's depth isn't the hybrid's own, since the model takes its mass and permittivity from the study in r²SCAN.", "The values leave out spin–orbit coupling."], "caution": "Some of these results are doubtful; see the notes after them.", "structure": {"cell": {"a": 6.116, "c": 11.964}, "sites": [["Cd", "4a", 0, 0, 0], ["Sn", "4b", 0, 0, 0.5], ["As", "8d", 0.2541, 0.25, 0.125]], "relaxed_in": "r²SCAN+rVV10", "starting_structure": "a calculated one from the Materials Project"}, "values": {"host_band_gap_eV": 0.28, "stable_charges": [1, 0], "transition_levels": [{"charges": "+1/0", "above_valence_band_eV": 0.28, "below_conduction_band_eV": 0.0, "kind": "shallow donor"}]}, "ground_state": {"method": "r²SCAN+rVV10", "program": "our DFT code", "energy_above_hull_meV_per_atom": 0, "magnetic_order": "none"}, "notes_on_the_results": {"notes": ["VASP then relaxed the perfect cell and four of the defect's structures in HSE06, on the same lattice but without dispersion forces. The perfect cell's atoms moved by up to 0.01 Å, which gained 0.01 eV, and the defect's structures were given the same moves beforehand. The valence-band top is the perfect cell's highest level, moved by r²SCAN's step from its k-point to the true top. The gap of 0.28 eV is HSE06's by our DFT code on r²SCAN's structure, plus the 0.01 eV by which relaxing widened it at the cell's k-point.", "With r²SCAN+rVV10, VASP also relaxed the states that are stable or nearly so in a larger supercell, of 96 atoms whose images lie 14.3 Å apart, and corrected them likewise. That changed their energies by −0.03 eV at +1. HSE06 wasn't run in that cell, and its energies at those charges are given the same changes.", "As the Fermi level rises through the gap, the defect's charge goes from +1 to 0. (+1/0) is shallow: no deeper state of its electron was found, and a hydrogen-like model with a calculated band mass of 0.051 free-electron masses binds it by under 0.01 eV. No negative state was found to be stable in the gap (though the crossing (+1/−1) lies only 0.35 eV inside the conduction band).", "Counting from the valence-band top, the study from r²SCAN+rVV10's energies, in HSE06's gap of 0.27 eV on r²SCAN's structure, has (+1/0) shallow, under 0.01 eV from the conduction-band bottom by a hydrogen-like model.", "At a charge of +1, it has 2 Sn at 2.11 Å and 1 Cd at 2.45 Å, where As had 2 Sn at 2.61 Å and 2 Cd at 2.65 Å (of which 1 Cd is now 3.54 Å away), and lies 0.6 Å off the site.", "At a charge of −1 it can rearrange, but the best such structure that was found misses being stable by 0.70 eV where it comes nearest: it has 1 Sn at 2.00 Å and 2 Cd at 2.28 Å, where As had 2 Sn at 2.61 Å and 2 Cd at 2.65 Å (of which 1 Sn is now 3.08 Å away), and lies 0.8 Å off the site.", "The defect's own relaxation in HSE06 gained 0.02 eV at +1, 0.01 eV at 0 and 0.04 eV at −1.", "With so narrow a gap in r²SCAN the bands are far from parabolic, so the band mass is rough, and so is a shallow level's depth. Only the nearest neighbours are listed, so longer bonds may be left out.", "In r²SCAN+rVV10 the crystal's bands meet or nearly do, so its step to the valence-band top is rough.", "The remaining notes are on the crystal's structure and ground state.", "The ground state's bands, in r²SCAN+rVV10, touch or overlap only slightly, and that functional can close a real gap."]}, "run_times": {"this_property": ["Our DFT code, r²SCAN single point, 2 runs (8 atoms): 5 s (75 k-points) and 12 s (432 k-points) on 4 vCPUs (AMD EPYC).", "Our DFT code, r²SCAN single point with band energies, 2 runs (8 atoms, 200 k-points): 11 s (bands at 112 k-points) and 23 s (bands at 301 k-points) on 16 vCPUs (Intel Xeon).", "Our DFT code, r²SCAN single point with band energies, 3 runs (8 atoms): from 7 s (75 k-points, bands at 4 k-points) to 15 s (200 k-points, bands at 15 k-points) on 4 vCPUs (AMD EPYC), summing to 31 s.", "Our DFT code, HSE06 single point (8 atoms, 75 k-points): 20 s on 16 vCPUs (AMD EPYC).", "Our DFT code, HSE06 single point with band energies, 3 runs (8 atoms, 75 k-points, bands at 3 k-points): 41 to 86 s each on 16 vCPUs, summing to 3.5 min.", "Our DFT code, r²SCAN DFPT permittivity and Born charges with their ground state (8 atoms, 32 k-points): 4.8 min on 4 vCPUs (AMD EPYC).", "Our DFT code, r²SCAN DFPT Γ-point phonons with their ground state (8 atoms, 32 k-points): 13 min on 4 vCPUs (AMD EPYC).", "pydefect, finite-size charge corrections, 13 runs: 2 to 3 s each on 4 vCPUs (AMD EPYC), summing to 27 s.", "Its runs, timed or not, include those on the perfect crystal, and the semilocal search for the defect's structures."]}}